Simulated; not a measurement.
{"formula": "CdSbS2Cl", "space_group": "Pnma", "property": "electronic permittivity and Born charges", "method": {"name": "HSE06 perturbation theory, with the ions held, on the structure from r²SCAN", "program": "dft", "known_error": "In our tests of HSE06 on 19 crystals without moments, the electronic permittivity was typically 2% from the measured one, and at worst 35% too low."}, "notes": ["The indices and the reflectance, at normal incidence, hold well below the gap and above the vibrations, and the polarisability is by Clausius and Mossotti's relation. A single permittivity is a mean over directions, and the single index and the reflectance follow from the mean electronic permittivity. The principal indices are listed lowest first, and the birefringence is their spread.", "Tensors have x along a and y in the plane of a and b, and a Born tensor is that of the atom at its site's listed position, with a row for each direction of the field. An element's sites are numbered in the structure's order.", "The structure's stability wasn't tested in HSE06.", "The values leave out spin–orbit coupling.", "The remaining notes are on the crystal's structure and ground state.", "The gap in r²SCAN is typically 20 to 30% too narrow, by our tests."], "caution": "Some of these results are doubtful; see the notes after them.", "values": {"electronic_permittivity": 6.76, "refractive_index": 2.6, "principal_refractive_indices": [2.402, 2.467, 2.9], "birefringence": 0.498, "reflectance_below_the_gap": 0.197, "electronic_polarisability_Å3_per_formula_unit": 18.8, "electronic_permittivity_tensor": [[5.77, 0, 0], [0, 8.41, 0], [0, 0, 6.08]], "born_charges_e": [{"site": "Cd", "mean": 2.86, "tensor": [[2.59, 0, 0.34], [0, 2.79, 0], [0.92, 0, 3.2]]}, {"site": "Sb", "mean": 3.94, "tensor": [[2.81, 0, 0.38], [0, 6.2, 0], [0.51, 0, 2.79]]}, {"site": "S1", "mean": -2.56, "tensor": [[-2.0, 0, -0.07], [0, -3.3, 0], [0.4, 0, -2.38]]}, {"site": "S2", "mean": -2.59, "tensor": [[-1.8, 0, 0.81], [0, -3.97, 0], [0.82, 0, -2.0]]}, {"site": "Cl", "mean": -1.65, "tensor": [[-1.61, 0, -0.66], [0, -1.72, 0], [-0.22, 0, -1.61]]}]}, "structure": {"cell": {"a": 9.689, "b": 3.923, "c": 12.589}, "sites": [["Cd", "4c", -0.0029, 0.25, 0.2321], ["Sb", "4c", 0.316, 0.25, 0.9654], ["S", "4c", 0.0516, 0.25, 0.6104], ["S", "4c", 0.2392, 0.25, 0.3324], ["Cl", "4c", 0.431, 0.25, 0.6084]], "relaxed_in": "r²SCAN", "starting_structure": "a measured one from the Crystallography Open Database"}, "ground_state": {"method": "r²SCAN", "program": "dft", "energy_above_hull_meV_per_atom": 0, "magnetic_order": "none"}, "notes_on_the_results": {"notes": ["Those differ slightly, which adds to the error of any difference between the runs, and can by itself fail a check.", "The field's first k-mesh was too coarse, so HSE06's response is from a finer one."]}, "run_times": {"this_property": ["HSE06 single point (20 atoms, 12 k-points): 28 s on 16 vCPUs (Intel Xeon).", "HSE06 DFPT permittivity and Born charges with their ground state (20 atoms, 12 k-points): 16 min on 32 vCPUs (Intel Xeon).", "r²SCAN DFPT permittivity and Born charges with their ground state (20 atoms, 12 k-points): 1.8 min on 16 vCPUs (Intel Xeon).", "r²SCAN DFPT permittivity and Born charges with their ground state (20 atoms, 40 k-points, further k-points of its own for the field's response): 80 s on 16 vCPUs (AMD EPYC).", "HSE06 DFPT permittivity and Born charges with their ground state (20 atoms, 63 k-points, further k-points of its own for the field's response): 7.3 min on 32 vCPUs (Intel Xeon).", "Together these used 13 vCPU-hours."]}}